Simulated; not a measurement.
{"property": "capture of carriers at a defect's level", "host": "monoclinic HfO₂", "formula": "HfO2", "space_group": "P2_1/c", "defect": "Pd on a site of Hf", "symbol": "Pd_Hf", "level": "(-1/-2)", "method": "Every value is calculated by DFT, and not measured, in our plane-wave PAW DFT code. Each is under its method's name: the screened hybrid HSE06; DD-r²SCAN, which is r²SCAN with a share of 1/ε∞ = 0.22 of unscreened exact exchange; the middle-range hybrid HISS; or plain r²SCAN, whose gap is too narrow. The cell has 144 sites, on r²SCAN's lattice, with one mean-value k-point and smooth cutoffs centred on 510 eV (HSE06 and HISS) and 540 eV (DD-r²SCAN and r²SCAN). Each charge's start came from a search of many sites, shapes and spins in r²SCAN and HSE06. HSE06 relaxed those starts. To find two states that a downhill path joins, one charge's structure is then given the other charge and relaxed. Each method relaxed both states at those spins, and followed each along the line through the minima, with closed shells kept unpolarised. Lower electronic states were searched for at both minima's structures, and not at the other points. The points take a looser SCF tolerance than the default, which moved a test's energy by under 0.2 meV. Where the carrier leaves its orbital on the defect, the difference of the two curves is extended as a straight line. Levels have Kumagai and Oba's correction (Phys. Rev. B 89, 195205), and count from that method's own band edges. The ions beyond the cell are added, as a second vibration that a point charge displaces, to the relaxation energies, Huang–Rhys factors, light, barriers and cross-sections. Cross-sections follow Alkauskas, Yan and Van de Walle (Phys. Rev. B 90, 075202), on each method's anharmonic curves. All take HSE06's electron–phonon coupling with the bands within 26 meV of the edge, uncorrected for the cell's charge, and a point charge's Sommerfeld factor at HSE06's harmonic mean mass. That analysis is by our own code. There is no spin–orbit coupling, dispersion term, vibrational entropy or narrowing of the gap by vibrations.", "lab_check": {"result": "This kind missed most of the marks that were set before it was compared with measurements. Only its levels passed. The figures are HSE06's, mostly for Si, Ge and GaN, and no gate oxide or silicon nitride was checked.", "levels": "Passed in HSE06 and DD-r²SCAN, and missed in the other two. 55 of 57 were found, and missed by 0.13 eV on average (10% of the gap), and by up to 0.67. DD-r²SCAN's missed by 0.13, HISS's by 0.18 and r²SCAN's by 0.28. Differences within a host missed by 0.14 eV, which is 90% of their mean size, though those over 0.2 eV had the right sign in 93% of pairs. The only three in oxides (Ga₂O₃ and ZnO) were all about 0.4 eV too shallow (34 to 71% of their depth). HSE06's gaps of GaN and AlN are 8% too narrow, and the other hybrids' 5 to 16% too wide. Oxides' gaps may be further off.", "relaxation_energies": "Missed. 20 were too large by 0.17 eV on average (53% of the measured mean), as an offset and not a factor, and the other hybrids' were larger still. In GaN about 0.07 eV of that comes from how the measured ones are defined. Changes within a host were good to 28%, and those over 0.1 eV had the right sign in 96% of pairs. Ten phonon energies were 37% too low, largely as they leave out the ions beyond the cell.", "light": "Missed. All 16 energies were too low, by 0.45 eV on average (17%; DD-r²SCAN's missed by 12% and HISS's by 11%) and by up to 1.3 in ZnO, though changes over 0.2 eV within a host all had the right sign. Ten widths in GaN were within 11% on average, but their order was unreliable.", "cross_sections": "Missed badly. 30 of 44 got a value. The 16 that release under three times their relaxation energy were off by a median factor of 10, and by up to 10⁵. The other 14 were off by a median factor of about 6,000, and by up to 10¹⁰ or more, nearly all too low, as were all 7 at attractive centres.", "barriers": "Missed. The cross-sections' own had a value for only 11, which missed by 0.02 eV on average, or as much as their size. Of the 16 classical barriers on the curves, 8 were under 0.1 eV, and the rest were 0.12 to 2.3 eV. So a high barrier or a small cross-section here doesn't show that the real capture is slow."}, "known_error": "A random sample, of 69 levels of 25 defects, was repeated in HSE06 in a cell about twice as large, at one k-point. In gaps over 2 eV the levels moved by 0.3% of the gap on average, the relaxation energies by 1.5% of their mean and the barriers by 5% of theirs. In narrower gaps those were 1.3%, 7% and 27%, the last mostly in a few cases. Cross-sections typically moved under twofold, but at worst by over 10⁵ (in Ge). By the later, fuller set of those repeats, about one in nine distances between the minima, and one in seven Huang–Rhys factors, moved by 10% or more. Searching 26 crossings in all coordinates changed their barriers by about 20% of their mean, and lowered 5 by over 0.1 eV. In a small cell, VASP's HSE06 repeated 172 sums of the two relaxation energies to 0.3% of their mean in the wider gaps, and to 0.5% in the narrower. In one more it ended in another electronic state, and was 55% higher. A barrier that rests on an extended curve is rough. Searching 47 defects again, with three times the random moves, found a state that was over 0.1 eV lower at 5 of their 154 stable charges (3%), all in oxides.", "definitions": "Q is the mass-weighted distance along the straight line from the higher charge's minimum (x = 0) to the lower's (x = 1). A charge's relaxation energy is its energy at the other's structure above its own minimum. Its phonon energy is from the cell's curvature along Q about that minimum, and its Huang–Rhys factor counts the phonons in its relaxation. A barrier on the curves is the least classical energy at which the two states meet, with the carrier at its band's edge. Tunnelling or a crossing off the line can make a real activation energy far lower, and a repulsive centre's field adds to it. Marcus's is (released − λ)²/4λ, for the mean relaxation energy λ, where the two are within twofold. A capture is inverted if it releases more than the final charge's relaxation energy. Light's energies are vertical ones, between the level and that band's edge. They're given where they lie in the gap and both charges keep the carrier on the defect, and don't show that it glows. A width is at half height, for a Gaussian. It takes one vibration along the line for all those in the cell, and so is narrower than they would give wherever soft and stiff ones both take part. A cross-section is for direct capture by many phonons alone, into one final structure, and is the coefficient over √(3kT/m), with the density-of-states mass. It leaves out capture through excited or hydrogen-like states, other vibrations, Auger capture and light, so a real one can be far larger. The carrier is taken to be in its band, though many oxides trap holes by themselves. A host's atom between the sites, with an empty site beside it, has sometimes just swung aside by about 1 Å, with its bonds whole. A small v is a vacancy.", "notes_with_values_in_HSE06_unless_they_name_another_method": ["In this host HSE06 traps a hole with no defect, about 0.11 eV from its band's edge. So a defect binds one only by as much as its level is deeper than that.", "Some of these results are doubtful; see the notes after them."], "band_gap_eV": {"HSE06": 5.72, "DD-r²SCAN": 6.58, "HISS": 6.58, "r²SCAN": 4.59}, "level_above_valence_band_eV": {"HSE06": 3.35, "DD-r²SCAN": 3.82, "HISS": 3.81, "r²SCAN": 2.82}, "distance_between_the_minima_u½Å": {"HSE06": 2.45, "DD-r²SCAN": 2.43, "HISS": 2.44, "r²SCAN": 2.41}, "longest_move_of_an_atom_Å": {"HSE06": 0.26, "DD-r²SCAN": 0.26, "HISS": 0.25, "r²SCAN": 0.24}, "part_of_each_relaxation_energy_from_ions_beyond_the_cell_eV": 0.28, "states": [{"charge": -1, "net_spin_μB": 1, "structure_in_HSE06": "One Pd lies on a 7-fold site of Hf, with 6 O at 1.96 to 2.23 Å.", "relaxation_energy_eV": {"HSE06": 1.07, "DD-r²SCAN": 1.1, "HISS": 1.16, "r²SCAN": 0.98}, "phonon_energy_meV": {"HSE06": 35, "DD-r²SCAN": 36, "HISS": 37, "r²SCAN": 33}, "Huang_Rhys_factor": {"HSE06": 26.0, "DD-r²SCAN": 26.0, "HISS": 27.0, "r²SCAN": 24.0}}, {"charge": -2, "net_spin_μB": 0, "structure_in_HSE06": "One Pd lies 0.33 Å from a 7-fold site of Hf, with 6 O at 1.99 to 2.43 Å.", "relaxation_energy_eV": {"HSE06": 1.09, "DD-r²SCAN": 1.12, "HISS": 1.2, "r²SCAN": 0.97}, "phonon_energy_meV": {"HSE06": 32, "DD-r²SCAN": 33, "HISS": 34, "r²SCAN": 31}, "Huang_Rhys_factor": {"HSE06": 28.0, "DD-r²SCAN": 29.0, "HISS": 30.0, "r²SCAN": 26.0}}], "electron_capture": {"reaction": "Pd_Hf(-1) + e⁻ → Pd_Hf(-2)", "centre": "repulsive", "energy_released_eV": {"HSE06": 2.37, "DD-r²SCAN": 2.76, "HISS": 2.76, "r²SCAN": 1.77}, "Marcus's_barrier_eV": {"HSE06": 0.38, "DD-r²SCAN": 0.61, "HISS": 0.53, "r²SCAN": 0.16}, "emitted_light_eV": {"HSE06": 1.28, "DD-r²SCAN": 1.63, "HISS": 1.56, "r²SCAN": 0.8}, "its_width_at_0_K_eV": {"HSE06": 0.53, "DD-r²SCAN": 0.54, "HISS": 0.56, "r²SCAN": 0.49}, "absorbed_light_that_frees_the_carrier_eV": {"HSE06": 3.45, "DD-r²SCAN": 3.85, "HISS": 3.92, "r²SCAN": 2.74}, "direct_multiphonon_cross_section_at_300_K_cm²": {"HSE06": 7e-22, "DD-r²SCAN": 7.2e-24, "HISS": 3.4e-23, "r²SCAN": 9.8e-20}, "its_range_among_the_hybrids_in_decades": 2.0, "in_HSE06": {"coupling_eV_per_u½Å": 0.007, "coupling_taken_at": "Pd_Hf(-2)", "Sommerfeld_factor_at_300_K": 0.009, "coefficient_at_300_K_cm³_per_s": 6.6e-15, "cross_section_cm²": {"150 K": 3.6e-23, "450 K": 6.2e-21}, "its_activation_energy_near_300_K_eV": 0.13}}, "hole_capture": {"reaction": "Pd_Hf(-2) + h⁺ → Pd_Hf(-1)", "centre": "attractive", "energy_released_eV": {"HSE06": 3.35, "DD-r²SCAN": 3.82, "HISS": 3.81, "r²SCAN": 2.82}, "barrier_rests_on_an_extended_curve_in": "r²SCAN", "Marcus's_barrier_eV": {"HSE06": 1.18, "DD-r²SCAN": 1.66, "HISS": 1.47, "r²SCAN": 0.88}, "emitted_light_eV": {"HSE06": 2.27, "DD-r²SCAN": 2.73, "HISS": 2.65, "r²SCAN": 1.84}, "its_width_at_0_K_eV": {"HSE06": 0.51, "DD-r²SCAN": 0.52, "HISS": 0.53, "r²SCAN": 0.49}, "absorbed_light_that_frees_the_carrier_eV": {"HSE06": 4.44, "DD-r²SCAN": 4.95, "HISS": 5.01, "r²SCAN": 3.79}, "doubts_on_the_cross_section": "In HSE06 the capture releases over three times its relaxation energy, where one vibration gives far too little, and other routes usually take over. An attractive centre often captures much faster through its hydrogen-like states.", "direct_multiphonon_cross_section_at_300_K_cm²": {"HSE06": "under 1e-24", "DD-r²SCAN": "under 1e-24", "HISS": "under 1e-24", "r²SCAN": 1.2e-21}, "in_HSE06": {"coupling_eV_per_u½Å": 0.02, "coupling_taken_at": "Pd_Hf(-1)", "Sommerfeld_factor_at_300_K": 30.0}}, "agreement_between_methods": {"the_level_lies": {"in the gap's upper half": "HSE06, DD-r²SCAN, HISS and r²SCAN"}, "the_lower_barrier_on_the_curves_is": {"the electron's": "HSE06, DD-r²SCAN, HISS and r²SCAN"}, "the_electron's_capture_is": {"inverted": "HSE06, DD-r²SCAN, HISS and r²SCAN"}, "the_hole's_capture_is": {"inverted": "HSE06, DD-r²SCAN, HISS and r²SCAN"}, "range_of_λ_among_the_hybrids_as_percent_of_its_mean": 9}, "atoms_in_HSE06": {"orbital_that_takes_the_carrier": "By Löwdin's projections at x = 0.5 and one k-point, which can make like atoms differ, it has 62% on Pd1 (mostly d), 11% on O5 (mostly p) and 8% on O6 (mostly p), and 1% on the half of the atoms that is furthest from the defect.", "bonds_and_near_distances_that_change_most_Å_from_-1_to_-2": ["O5–Pd1 2.213 → 2.431", "O6–Pd1 2.235 → 2.432", "O3–Pd1 2.155 → 2.281", "Hf2–O5 2.067 → 1.992", "O5–Hf3 1.995 → 1.922", "O6–Hf1 2.179 → 2.108"], "columns": "atom | place at x = 0, in Å from the defect's middle | move to x = 1, in Å | moments at x = 0 and 1, in μB | Bader charges likewise", "nearest_atoms": ["Pd1 | 0.00 0.00 0.00 | -0.01 0.07 -0.01 | 0.65 0.00 | 1.38 1.03", "O1 | 1.71 0.96 0.05 | 0.05 0.01 -0.01 | 0.02 0.00 | -1.19 -1.23", "O2 | 0.70 -0.81 1.65 | 0.00 0.00 -0.01 | 0.01 0.00 | -1.17 -1.22", "O3 | -1.65 -1.20 0.71 | -0.08 -0.03 0.06 | 0.02 0.00 | -1.31 -1.35", "O4 | -0.76 1.25 -1.61 | -0.01 0.06 0.00 | 0.01 0.00 | -1.31 -1.33", "O5 | 1.06 -1.67 -0.98 | 0.03 -0.18 -0.02 | 0.12 0.00 | -1.26 -1.28", "O6 | -1.26 1.53 1.03 | -0.20 0.14 0.09 | 0.10 0.00 | -1.33 -1.35", "Hf1 | -2.29 2.42 -0.67 | -0.02 0.02 0.02 | 0.00 0.00 | 2.77 2.77", "Hf2 | 0.34 -2.25 -2.83 | 0.03 -0.02 0.02 | 0.01 0.00 | 2.76 2.75", "Hf3 | 2.75 -2.70 -0.69 | 0.02 -0.04 -0.02 | 0.01 0.00 | 2.75 2.72"]}, "curves_in_HSE06": {"columns": "x | Q in u½Å | the cell's energy in eV above its own minimum, of Pd_Hf(-1) | of Pd_Hf(-2). Brackets mark a point that the curve leaves out, as one charge's electrons are changing their state there or before it, and a dash one that wasn't obtained.", "points": ["-1.71 | -4.18 | 2.680 | –", "-1.20 | -2.95 | 1.361 | (3.888)", "-0.80 | -1.95 | 0.609 | 2.628", "-0.41 | -0.99 | 0.153 | 1.617", "0.00 | 0.00 | 0.000 | 0.808", "0.25 | 0.61 | 0.054 | 0.447", "0.50 | 1.22 | 0.210 | 0.195", "0.75 | 1.84 | 0.458 | 0.048", "1.00 | 2.45 | 0.790 | 0.000", "1.43 | 3.49 | 1.527 | 0.131", "1.92 | 4.69 | 2.607 | 0.583", "2.44 | 5.98 | 3.974 | 1.382", "3.02 | 7.39 | (5.518) | 2.583"]}, "host_crystal": {"primitive_cell_Å": ["5.1136 0.0000 -0.0068", "0.0000 5.1816 0.0000", "-0.8647 0.0000 5.2237"], "supercell_matrix": [[-1, 2, -1], [1, 2, 1], [2, -1, -1]], "nearest_image_Å": 12.4, "means_over_directions_in_r²SCAN": {"optical_permittivity": 4.55, "static_permittivity": 17.6, "mean_longitudinal_optical_phonon_meV": 83}, "masses_of_one_band_and_valley_in_HSE06": {"electron": {"density_of_states": 1.6, "harmonic_mean": 1.3}, "hole": {"density_of_states": 3.1, "harmonic_mean": 2.7}}}, "notes_on_the_results": {"notes_with_values_in_HSE06_unless_they_name_another_method": ["This Pd_Hf(-2) lies 0.89 eV above the lowest that was found at that charge, and so is metastable. The level between the two charges' lowest states is at 2.45 eV from the valence band's edge.", "At its own structure Pd_Hf(-2) has a lower electronic state than the one whose values are given: by 0.04 eV in HSE06 (net spin 0 μB), 0.10 eV in DD-r²SCAN (net spin 0 μB), 0.07 eV in HISS (net spin 0 μB) and 0.06 eV in r²SCAN (net spin 0 μB).", "At the other charge's structure Pd_Hf(-2) has a lower electronic state than the one whose values are given: by 0.31 eV in HSE06 (net spin 2 μB), 0.56 eV in DD-r²SCAN (net spin 2 μB), 0.38 eV in HISS (net spin 2 μB) and 0.43 eV in r²SCAN (net spin 2 μB)."]}, "run_times": ["HSE06 relaxation and search for lower electronic states in our DFT code, 4 runs (144 atoms): 30 to 252 s each on one H100.", "HSE06 in our DFT code: both charges' relaxations, the points of both curves, and the searches for lower electronic states (144 atoms): 473 s on one H100.", "HSE06 relaxation of the perfect supercell, and band edges in the primitive cell, in our DFT code (144 atoms): 19 s on one H200.", "HSE06 electron–phonon couplings with the band edges in our DFT code (144 atoms): 166 s on one H100.", "DD-r²SCAN in our DFT code: both charges' relaxations, the points of both curves, and the searches for lower electronic states (144 atoms): 682 s on one H100.", "DD-r²SCAN relaxation of the perfect supercell, and band edges in the primitive cell, in our DFT code (144 atoms): 17 s on one H200.", "HISS in our DFT code: both charges' relaxations, the points of both curves, and the searches for lower electronic states (144 atoms): 536 s on one H100.", "HISS relaxation of the perfect supercell, and band edges in the primitive cell, in our DFT code (144 atoms): 49 s on one H200.", "r²SCAN in our DFT code: both charges' relaxations, the points of both curves, and the searches for lower electronic states (144 atoms): 1,873 s on 32 vCPUs (AMD EPYC).", "r²SCAN relaxation of the perfect supercell, and band edges in the primitive cell, in our DFT code (144 atoms): 20 s on 32 vCPUs (AMD EPYC)."]}